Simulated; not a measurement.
{"formula": "LaYPd2Ga2", "space_group": "P-3m1", "property": "pair of antisites", "of": {"defect": "La and Y on each other's sites", "charge": 0}, "method": {"name": "r²SCAN supercell, relaxed in a fixed cell", "program": "dft", "known_error": "It wasn't checked against measurement; in our tests larger cells changed it by up to 0.52 eV, and may change it by more where the two atoms aren't neighbours or leave their sites."}, "notes": ["Two nearby atoms of unlike elements, from among Ga, La, Pd and Y, were exchanged in a supercell of 54 atoms that repeats every 10.7 Å, and all atoms were relaxed in the fixed cell."], "structure": {"cell": {"a": 4.497, "c": 7.313}, "sites": [["La", "1a", 0, 0, 0], ["Y", "1b", 0, 0, 0.5], ["Pd", "2d", "1/3", "2/3", 0.2807], ["Ga", "2d", "1/3", "2/3", 0.7205]], "relaxed_in": "r²SCAN", "starting_structure": "a calculated one from the Alexandria database"}, "values": {"energy_to_exchange_two_nearby_atoms_eV": 0.16}, "ground_state": {"method": "r²SCAN", "program": "dft", "energy_above_hull_meV_per_atom": 32, "magnetic_order": "none"}, "notes_on_the_results": {"notes": ["The cheapest pair that stays exchanged is La–Y (3.66 Å), whose exchange takes 0.16 eV.", "The mean distance to the atoms that were nearest to each site goes from 3.36 to 3.21 Å with Y on La's site (1 Y, 1 La, 6 Pd and 6 Ga, which end at 3.08 to 3.60 Å) and from 3.05 to 3.17 Å with La on Y's site (6 Pd and 6 Ga). Those atoms are each site's nearest before the swap, and needn't be so afterwards. The distances that shorten by 0.4 Å or more, to under 3.6 Å, are 3 Ga–Pd from 4.10 to 3.59 Å.", "One La lies 7.3 Å away, about as far as the supercell reaches, yet its bond to one Ga, which is 5.6 Å from the defect, goes from 3.30 to 3.44 Å. So the distortion may be that of the defect and its copies together, and a lone one's may differ. A learned potential (PET-OMat) gave DFT its first guesses, and found no other low minimum by pushing the atoms around this pair, leaving aside any in which it goes back. Also relaxed: Ga–Pd (2.60 Å), 0.02 eV higher; Ga–La (5.58 Å) from its first guess, 2.60 eV higher; Ga–La (5.58 Å) from a pushed guess, 2.77 eV higher; Ga–La (5.87 Å) from a pushed guess, 2.96 eV higher; Ga–La (5.87 Å) from its first guess, 3.12 eV higher; La–Pd (5.58 Å) from a pushed guess, 3.16 eV higher; La–Pd (5.58 Å) from its first guess, 3.21 eV higher; another La–Pd (5.58 Å), 3.21 eV higher. Part of that comparison is only on the relaxation's coarser k-points. Ga–La (3.30 Å) and La–Pd (3.31 Å) don't count, since on relaxing one of the two atoms goes back to its own site. Ga–La (5.58 Å), which is much dearer, fails a check, so its own energy is unsure. One La lies 5.9 Å away, about as far as the supercell reaches, yet its bond to one Ga, which is 5.9 Å from the defect, goes from 3.30 to 3.70 Å. So the distortion may be that of the defect and its copies together, and a lone one's may differ. Further pairs were relaxed only with that potential, which puts Ga–Y (3.06 Å) and Pd–Y (3.05 Å) higher, though it can misrank them."]}, "run_times": {"this_property": ["The learned potential PET-OMat, relaxations of a supercell with an antisite pair, 2 runs (54 atoms): 50 s (6 defect positions) and 2.3 min (4 defect positions) on 16 vCPUs (AMD EPYC).", "r²SCAN relaxation in a fixed cell, 13 runs (54 atoms, 3×3×3 k-mesh): from 40 s (5 steps) to 5.8 min (7 steps) on 16 vCPUs, summing to 41 min.", "r²SCAN single point, 26 runs: from 47 s to 8.5 min (both of those: 54 atoms, 3×3×3 k-mesh, spin-polarised) on 16 vCPUs, summing to 82 min.", "r²SCAN single point (6 atoms, 243 k-points): 11 s on 4 vCPUs (Intel Xeon).", "Together these used 34 vCPU-hours.", "Its runs, timed or not, include those on the perfect crystal."]}}